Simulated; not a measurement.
{"formula": "Sr2FeSbO6", "space_group": "P-1", "property": "Bader charges", "method": {"name": "r²SCAN+U (U = 2.5 eV on Fe), with Bader's analysis of the density", "program": "our DFT code", "known_error": "In our tests on over 100 crystals, our DFT code's and VASP's mean charges of an element differed by 0.01 e in the median, and by about 0.3 e at most, in perchlorates, where our DFT code's match a calculation with all the electrons."}, "notes": ["A Bader charge is not an oxidation state: in a salt it's usually smaller, and in an alloy it also counts how the atoms share the space.", "Our own script averages the atoms' charges, and gives any maximum of the density on a bond between two like atoms of a non-metal or metalloid to those atoms.", "The values leave out spin–orbit coupling.", "The remaining notes are on the crystal's structure and ground state.", "The crystal's structure is within 0.1 Å of space group C2/m.", "In our tests on oxides, the gap in r²SCAN with a U missed measured ones by 0.5 eV on average, and was about as often too wide as too narrow.", "r²SCAN+U can choose the wrong magnetic order, or give one to a crystal that really has none."], "structure": {"cell": {"a": 5.601, "b": 5.602, "c": 5.603, "alpha": 89.69, "beta": 60.04, "gamma": 60.01}, "sites": [["Sr", "2i", 0.4976, 0.7527, 0.2524], ["Fe", "1a", 0, 0, 0], ["Sb", "1g", 0, 0.5, 0.5], ["O", "2i", 0.0017, 0.7751, 0.7185], ["O", "2i", 0.0483, 0.6964, 0.2009], ["O", "2i", 0.4956, 0.2267, 0.2776]], "relaxed_in": "r²SCAN+U (U = 2.5 eV on Fe)", "starting_structure": "a calculated one from the Alexandria database"}, "values": {"mean_charges_e": {"Sr": 1.63, "Fe": 1.97, "Sb": 3.05, "O": -1.38}, "mean_basin_volumes_Å3": {"Sr": 15.7, "Fe": 7.4, "Sb": 8.6, "O": 12.9}}, "ground_state": {"method": "r²SCAN+U", "program": "our DFT code", "energy_above_hull_meV_per_atom": 0, "magnetic_order": "antiferromagnetic"}, "notes_on_the_results": {"notes": ["The remaining notes are on the crystal's structure and ground state.", "The crystal's relaxation began in space group R-3 with 10 atoms in the primitive cell, and didn't keep that symmetry."]}, "run_times": {"this_property": ["Our DFT code, r²SCAN+U single point with Bader charges (20 atoms, 150 k-points, spin-polarised): 51 s on 16 vCPUs (AMD EPYC)."]}}